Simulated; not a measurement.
{"formula": "GdRh3B", "space_group": "Pm-3m", "property": "optical response and colour of a metal", "method": {"name": "r²SCAN", "program": "dft", "known_error": "In our tests on 21 metals, its reflectance near 633 nm missed the measured one by 4 percentage points in the median, but by 19 to 28 in copper, TiN and AuAl₂, and in an earlier test by 38 in VN."}, "notes": ["The spectrum is that of independent particles, without local fields or spin–orbit coupling. The free electrons' damping isn't calculated, but taken as 0.1 eV. The transitions between bands are smeared by 0.1 eV, and their lifetimes, which would smooth peaks and dips, are left out.", "A reflectance is a flat surface's at normal incidence, and the colour is that of its mirror reflection in daylight. They and ε are means over polarisations. The film is free-standing and has that mean ε, and the sunlight is AM1.5G. The sphere is far smaller than the wavelength, and a value for a range is a mean over photon energy.", "These are the figures of the magnetic order that is given, and can change much with that order. The plasma energy and colour can be far off if the moments are false. r²SCAN misplaces the f levels of Gd, so the transitions from or to them are unreliable.", "The lowest plasmon is taken as the first energy at which ε₁ rises through zero with an ε₂ under 2, or under 5 if that zero is sharp. The strongest peak of energy loss can lie far higher. Over 8 eV ε₁ often grazes zero, so the plasmon can be many eV wide, and another zero could have counted. Its energy hasn't been tested against measurement.", "The remaining notes are on the crystal's structure and ground state.", "r²SCAN can choose the wrong magnetic order in a metal."], "structure": {"cell": {"a": 4.193}, "sites": [["Gd", "1a", 0, 0, 0], ["Rh", "3c", 0, 0.5, 0.5], ["B", "1b", 0.5, 0.5, 0.5]], "relaxed_in": "r²SCAN", "starting_structure": "a measured one from the Crystallography Open Database"}, "values": {"unscreened_plasma_energy_of_free_electrons_eV": 3.6, "lowest_plasmon_eV": 13.31, "interband_onset_eV": null, "reflectance_percent": {"450 nm": 61, "550 nm": 53, "633 nm": 55, "650 nm": 55}, "permittivity_at_633_nm": {"ε1": 15, "ε2": 30}, "interband_ε2": {"0.5 eV": 17, "0.75 eV": 16, "1 eV": 13, "1.25 eV": 16, "1.5 eV": 15, "2 eV": 30, "3 eV": 14, "5 eV": 9.5}, "colour_CIELAB": {"L*": 79, "a*": 3, "b*": -4, "C*": 5}, "sunlight_absorbed_by_an_opaque_piece_percent": 49, "daylight_through_a_10_nm_film_percent": 16, "absorption_of_a_small_sphere_in_water_um2_per_um3": {"400 to 700 nm": 11, "700 to 1350 nm": 3.5}, "mean_interband_ε2_from_800_to_2500_nm": 15}, "ground_state": {"method": "r²SCAN", "program": "dft", "energy_above_hull_meV_per_atom": 0, "magnetic_order": "ferromagnetic"}, "notes_on_the_results": {"notes": ["The mean ε₁ first rises through zero at 0.70 eV, but with an ε₂ of 20 that is too damped to count as a plasmon. The lowest zero that is sharp, or has little loss, is the plasmon at 13.31 eV.", "Up to 8 eV, the mean ε₂ of the transitions between bands has local peaks of 18 at 0.5 eV, 30 at 2.0 eV and 12 at 5.3 eV. It is already over 1 at 0.3 eV, the lowest energy that is looked at, so no onset is given. A clear window, in which it stays under 1 just above the plasmon, is looked for only where the plasmon lies under 5 eV.", "Between 0.5 and 5 eV, a small sphere of it in water absorbs with its most prominent peak at 4.80 eV, where its cross-section for each volume is 49 μm² per μm³ and ε is 0.15 + 9.1i. The sphere's plasmon needs ε₁ near −3.5 and a small ε₂."]}, "run_times": {"this_property": ["r²SCAN single point with independent-particle optics (5 atoms, 1,458 k-points, 51 empty bands, spin-polarised): 2.5 min on 4 vCPUs (AMD EPYC)."]}}